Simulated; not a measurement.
{"pair": "P–Ru", "atomic_numbers": [15, 44], "series": ["Short-range repulsion between P and another atom", "Short-range repulsion between Ru and another atom"], "about": "The energy of two neutral atoms as they're pushed together, over that of the separate atoms in the same method. It sets how an ion scatters and slows in plasma etching, sputtering and implantation. Each value is that of the lowest electronic state found with the nuclei at rest. A real collision can be too fast to stay in that state, and can eject electrons, and in a solid the neighbours change the last few eV.", "method": "All-electron calculations in PySCF, spin-unrestricted, with scalar relativity (spin-free X2C), Gaussian nuclei, density fitting and no spin–orbit coupling. The basis is Dyall's uncontracted all-electron triple-zeta one, to which we added even-tempered diffuse functions, and d and f functions in its gaps. It has no counterpoise correction. Of the functionals, r²SCAN is the main one, and only ωB97M-V has a term for dispersion.", "search": "At each distance r²SCAN searched the spins and the numbers of filled σ, π, δ and φ orbitals, in the like double-zeta basis, with real orbitals and the symmetry C2v. It moved one electron at a time, tried the neighbouring distances' configurations and orbitals, and tried opposite spins on the two atoms. The other methods ranked up to twelve of its configurations within 2 eV of its lowest, in that basis. Its own lowest few and each of theirs were then run in the triple-zeta basis, where each method gives its lowest. They all start from r²SCAN's orbitals, so they can miss a state that it puts higher or lacks, as where Hartree–Fock would part the two spins further, or slide into another of the same symmetry. No solution's stability was tested, so one may be a saddle point, and too high. For each free atom, up to eight within 2 eV were run in every method. A d-block atom was also run from every high-spin filling of its s and d orbitals, and of their hybrids. Under about 100 eV, Hartree–Fock then made a like search of its own for the pair, and gives the lower of its two results. MP2 and CCSD(T) weren't run on that search's states.", "correlated_methods": "CCSD(T) is unrestricted MP2 in the triple-zeta basis, plus the difference between CCSD(T) and MP2 in the double-zeta one, without its highest empty orbitals. For the pair it's the lowest over the configurations that are lowest in r²SCAN, ωB97M-V or MP2. A run with an amplitude over 0.6 has broken down, and isn't counted, for the pair or for an atom. CCSD(T) also needs the same Hartree–Fock determinant in both bases. So under 100 eV it isn't given where a jump in the difference between their MP2 correlation energies suggests otherwise, as at about 0.2% of points. MP2 and CCSD(T) correlate the outer 21 of the 59 electrons, and are given only at distances where a gap still lies between those and the rest. In MP2 tests of four heavy pairs that freeze shallow shells, that raised the repulsion by up to 4% at 20 to 110 eV, and by up to 16% at a few eV.", "formulas": "ZBL, Kr–C and Molière aren't calculations of this pair. They're the general screened Coulomb formulas that simulators of sputtering and implantation use, with the last two on Firsov's screening length, as in SDTrimSP's manual (Mutzke et al., report IPP 2019-02).", "numerical_checks": "A sample of 89 pairs was searched again, about twice as widely. Atoms with open d shells are the hardest to search, and there is one such atom in 39 of those pairs, and two in 14. Of the sample's 1845 distances, the second search was over 0.05 eV lower at 5 (at worst by 0.08 eV, for Mg–La at 2.2 Å, or 4% of its energy of 2.11 eV), and the first at 4 (at worst by 0.12 eV, for Br–Zr at 2 Å, or 7.1% of its energy of -1.67 eV). At 24 test geometries of 12 pairs, a much finer grid, exact integrals on the same density, and dropping fewer nearly dependent functions each moved r²SCAN's repulsion by at most 0.004 eV, and at most 0.7%.", "lab_check": "This sort of pair hasn't been checked against measurements, which we have only for pairs of noble gases. Pairs of noble gases missed our check against 26 curves of 14 pairs, which were fitted to the scattering of fast beams between 1954 and 1974, and mostly come from one review (Leonas, Sov. Phys. Usp. 15, 266 (1973)). At the middles of those curves, from 0.4 to 78 eV, r²SCAN's closest approach is off by a mean 5.4% (the mark was 5%, the signed mean is +3.7% and the worst 13%), CCSD(T)'s by 5.4% and the ZBL formula's by 9.7%. In its changes between pairs, of a mean 0.61 Å, r²SCAN is off by 21% (the mark was a third), with the right sign in 219 of the 222 over 0.1 Å.", "doubts": ["Some of these results are doubtful; see the notes after them."], "free_atoms_in_r²SCAN": {"P": {"spin": 3, "highest_filled_level_eV": -6.68}, "Ru": {"spin": 4, "highest_filled_level_eV": -4.29}}, "energies_eV": [{"distance_Å": 0.2, "r²SCAN": 11792.7, "LDA": 11772.3, "PBE0": 11788.6, "ωB97M-V": 11792.9, "Hartree–Fock": 11804.1, "MP2": 11800.7, "CCSD(T)": 11801.2, "ZBL": 11743.0, "Kr–C": 11560.6, "Molière": 11236.6}, {"distance_Å": 0.25, "r²SCAN": 7223.6, "LDA": 7206.8, "PBE0": 7220.3, "ωB97M-V": 7223.6, "Hartree–Fock": 7232.1, "MP2": 7228.8, "CCSD(T)": 7229.2, "ZBL": 7237.7, "Kr–C": 7186.3, "Molière": 7142.3}, {"distance_Å": 0.3, "r²SCAN": 4751.0, "LDA": 4736.0, "PBE0": 4748.3, "ωB97M-V": 4751.0, "Hartree–Fock": 4759.3, "MP2": 4755.6, "CCSD(T)": 4756.1, "ZBL": 4721.9, "Kr–C": 4727.5, "Molière": 4848.9}, {"distance_Å": 0.35, "r²SCAN": 3309.7, "LDA": 3296.1, "PBE0": 3307.8, "ωB97M-V": 3310.3, "Hartree–Fock": 3320.0, "MP2": 3315.3, "CCSD(T)": 3316.4, "ZBL": 3213.3, "Kr–C": 3237.4, "Molière": 3445.9}, {"distance_Å": 0.4, "r²SCAN": 2348.0, "LDA": 2337.4, "PBE0": 2346.6, "ωB97M-V": 2348.5, "Hartree–Fock": 2355.4, "MP2": 2352.4, "CCSD(T)": 2353.1, "ZBL": 2260.0, "Kr–C": 2285.6, "Molière": 2529.8}, {"distance_Å": 0.45, "r²SCAN": 1674.5, "LDA": 1666.1, "PBE0": 1673.4, "ωB97M-V": 1674.8, "Hartree–Fock": 1679.5, "MP2": 1676.8, "CCSD(T)": 1677.5, "ZBL": 1632.4, "Kr–C": 1653.5, "Molière": 1901.6}, {"distance_Å": 0.5, "r²SCAN": 1223.1, "LDA": 1216.1, "PBE0": 1222.5, "ωB97M-V": 1223.4, "Hartree–Fock": 1227.7, "MP2": 1224.8, "CCSD(T)": 1225.5, "ZBL": 1205.0, "Kr–C": 1220.6, "Molière": 1454.6}, {"distance_Å": 0.6, "r²SCAN": 700.5, "LDA": 694.6, "PBE0": 700.3, "ωB97M-V": 700.7, "Hartree–Fock": 705.3, "MP2": 702.0, "CCSD(T)": 702.7, "ZBL": 691.3, "Kr–C": 698.4, "Molière": 883.3}, {"distance_Å": 0.7, "r²SCAN": 426.1, "LDA": 421.0, "PBE0": 425.7, "ωB97M-V": 425.9, "Hartree–Fock": 430.5, "MP2": 427.4, "CCSD(T)": 428.0, "ZBL": 417.8, "Kr–C": 420.6, "Molière": 554.8}, {"distance_Å": 0.8, "r²SCAN": 265.5, "LDA": 261.3, "PBE0": 265.3, "ωB97M-V": 265.6, "Hartree–Fock": 270.0, "MP2": 266.7, "CCSD(T)": 267.4, "ZBL": 262.5, "Kr–C": 263.3, "Molière": 356.5}, {"distance_Å": 0.9, "r²SCAN": 164.5, "LDA": 160.5, "PBE0": 164.4, "ωB97M-V": 164.5, "Hartree–Fock": 169.1, "MP2": 165.2, "CCSD(T)": 166.0, "ZBL": 169.9, "Kr–C": 169.8, "Molière": 233.0}, {"distance_Å": 1.0, "r²SCAN": 99.71, "LDA": 96.12, "PBE0": 99.69, "ωB97M-V": 99.61, "Hartree–Fock": 105.4, "MP2": 99.7, "CCSD(T)": 100.9, "ZBL": 112.6, "Kr–C": 112.0, "Molière": 154.2}, {"distance_Å": 1.1, "r²SCAN": 60.12, "LDA": 56.98, "PBE0": 60.15, "ωB97M-V": 59.89, "Hartree–Fock": 65.47, "MP2": 59.55, "CCSD(T)": 60.92, "ZBL": 76.25, "Kr–C": 75.2, "Molière": 103.1}, {"distance_Å": 1.2, "r²SCAN": 35.86, "LDA": 32.93, "PBE0": 35.97, "ωB97M-V": 35.72, "Hartree–Fock": 41.18, "MP2": 35.01, "CCSD(T)": 36.43, "ZBL": 52.54, "Kr–C": 51.19, "Molière": 69.5}, {"distance_Å": 1.3, "r²SCAN": 20.71, "LDA": 17.98, "PBE0": 20.79, "ωB97M-V": 20.47, "Hartree–Fock": 25.89, "MP2": 19.69, "CCSD(T)": 21.1, "ZBL": 36.8, "Kr–C": 35.23, "Molière": 47.19}, {"distance_Å": 1.4, "r²SCAN": 11.16, "LDA": 8.548, "PBE0": 11.24, "ωB97M-V": 10.87, "Hartree–Fock": 16.22, "MP2": 10.01, "CCSD(T)": 11.41, "ZBL": 26.15, "Kr–C": 24.46, "Molière": 32.23}, {"distance_Å": 1.5, "r²SCAN": 5.098, "LDA": 2.566, "PBE0": 5.214, "ωB97M-V": 4.821, "Hartree–Fock": 10.02, "MP2": 3.861, "CCSD(T)": 5.251, "ZBL": 18.84, "Kr–C": 17.1, "Molière": 22.12}, {"distance_Å": 1.6, "r²SCAN": 1.308, "LDA": -1.163, "PBE0": 1.466, "ωB97M-V": 1.076, "Hartree–Fock": 6.146, "MP2": 0.102, "CCSD(T)": 1.42, "ZBL": 13.75, "Kr–C": 12.02, "Molière": 15.26}, {"distance_Å": 1.8, "r²SCAN": -2.319, "LDA": -4.581, "PBE0": -1.993, "ωB97M-V": -2.305, "Hartree–Fock": 2.143, "MP2": -3.79, "CCSD(T)": -2.42, "ZBL": 7.57, "Kr–C": 6.025, "Molière": 7.336}, {"distance_Å": 2.0, "r²SCAN": -3.296, "LDA": -5.151, "PBE0": -2.892, "ωB97M-V": -2.981, "Hartree–Fock": 0.443, "MP2": -4.808, "CCSD(T)": -3.008, "ZBL": 4.333, "Kr–C": 3.064, "Molière": 3.572}], "closest_approach": {"about": "The turning point of a head-on collision with that energy in the centre-of-mass frame, by interpolating each method's energies.", "values": [{"energy_eV": 1, "distance_Å": {"r²SCAN": 1.611, "LDA": 1.536, "PBE0": 1.618, "ωB97M-V": 1.603, "Hartree–Fock": 1.906, "MP2": 1.571, "CCSD(T)": 1.614, "ZBL": 2.583, "Kr–C": 2.338, "Molière": 2.361}, "formulas'_errors_in_%_of_r²SCAN's_distance": {"ZBL": 60.3, "Kr–C": 45.1, "Molière": 46.5}, "of_the_methods_but_Hartree–Fock": {"spread_in_%_of_r²SCAN's_distance": 5.1, "against_ZBL": "all stop the atoms closer together"}}, {"energy_eV": 3, "distance_Å": {"r²SCAN": 1.549, "LDA": 1.491, "PBE0": 1.552, "ωB97M-V": 1.542, "Hartree–Fock": 1.742, "MP2": 1.519, "CCSD(T)": 1.553, "ZBL": 2.139, "Kr–C": 2.006, "Molière": 2.049}, "formulas'_errors_in_%_of_r²SCAN's_distance": {"ZBL": 38.1, "Kr–C": 29.5, "Molière": 32.3}, "of_the_methods_but_Hartree–Fock": {"spread_in_%_of_r²SCAN's_distance": 4.0, "against_ZBL": "all stop the atoms closer together"}}, {"energy_eV": 10, "distance_Å": {"r²SCAN": 1.416, "LDA": 1.381, "PBE0": 1.417, "ωB97M-V": 1.412, "Hartree–Fock": 1.5, "MP2": 1.4, "CCSD(T)": 1.419, "ZBL": 1.705, "Kr–C": 1.653, "Molière": 1.715}, "formulas'_errors_in_%_of_r²SCAN's_distance": {"ZBL": 20.4, "Kr–C": 16.7, "Molière": 21.1}, "of_the_methods_but_Hartree–Fock": {"spread_in_%_of_r²SCAN's_distance": 2.7, "against_ZBL": "all stop the atoms closer together"}}, {"energy_eV": 30, "distance_Å": {"r²SCAN": 1.233, "LDA": 1.216, "PBE0": 1.234, "ωB97M-V": 1.232, "Hartree–Fock": 1.268, "MP2": 1.228, "CCSD(T)": 1.236, "ZBL": 1.359, "Kr–C": 1.344, "Molière": 1.419}, "formulas'_errors_in_%_of_r²SCAN's_distance": {"ZBL": 10.2, "Kr–C": 8.9, "Molière": 15.0}, "of_the_methods_but_Hartree–Fock": {"spread_in_%_of_r²SCAN's_distance": 1.6, "against_ZBL": "all stop the atoms closer together"}}, {"energy_eV": 100, "distance_Å": {"r²SCAN": 0.999, "LDA": 0.992, "PBE0": 0.999, "ωB97M-V": 0.999, "Hartree–Fock": 1.011, "MP2": 0.999, "CCSD(T)": 1.002, "ZBL": 1.03, "Kr–C": 1.028, "Molière": 1.108}, "formulas'_errors_in_%_of_r²SCAN's_distance": {"ZBL": 3.1, "Kr–C": 2.9, "Molière": 10.8}, "of_the_methods_but_Hartree–Fock": {"spread_in_%_of_r²SCAN's_distance": 0.9, "against_ZBL": "all stop the atoms closer together"}}, {"energy_eV": 300, "distance_Å": {"r²SCAN": 0.774, "LDA": 0.771, "PBE0": 0.774, "ωB97M-V": 0.774, "Hartree–Fock": 0.777, "MP2": 0.775, "CCSD(T)": 0.775, "ZBL": 0.771, "Kr–C": 0.771, "Molière": 0.84}, "formulas'_errors_in_%_of_r²SCAN's_distance": {"ZBL": -0.5, "Kr–C": -0.4, "Molière": 8.5}, "of_the_methods_but_Hartree–Fock": {"spread_in_%_of_r²SCAN's_distance": 0.6, "against_ZBL": "all stop the atoms farther apart"}}, {"energy_eV": 1000, "distance_Å": {"r²SCAN": 0.534, "LDA": 0.533, "PBE0": 0.534, "ωB97M-V": 0.535, "Hartree–Fock": 0.535, "MP2": 0.535, "CCSD(T)": 0.535, "ZBL": 0.532, "Kr–C": 0.534, "Molière": 0.574}, "formulas'_errors_in_%_of_r²SCAN's_distance": {"ZBL": -0.4, "Kr–C": 0.0, "Molière": 7.5}, "of_the_methods_but_Hartree–Fock": {"spread_in_%_of_r²SCAN's_distance": 0.3, "against_ZBL": "all stop the atoms farther apart"}}, {"energy_eV": 3000, "distance_Å": {"r²SCAN": 0.3641, "LDA": 0.3635, "PBE0": 0.364, "ωB97M-V": 0.3642, "Hartree–Fock": 0.3646, "MP2": 0.3644, "CCSD(T)": 0.3644, "ZBL": 0.3594, "Kr–C": 0.3606, "Molière": 0.3719}, "formulas'_errors_in_%_of_r²SCAN's_distance": {"ZBL": -1.3, "Kr–C": -1.0, "Molière": 2.1}, "of_the_methods_but_Hartree–Fock": {"spread_in_%_of_r²SCAN's_distance": 0.3, "against_ZBL": "all stop the atoms farther apart"}}]}, "momentum_transfer_cross_section": {"about": "The classical scattering integral of 1 − cos θ over the impact area, at that energy in the centre-of-mass frame, by our own quadrature. A calculated curve counts only where it's positive, so the pair's attraction is left out. The nuclear stopping is the energy that the moving atom loses to one at rest, integrated over the impact area, and so is that area times half its loss in a head-on collision. It's for the elements' mean masses, and leaves out electronic stopping.", "values": [{"energy_eV": 100, "area_Å²": {"r²SCAN": 3.62, "LDA": 3.57, "PBE0": 3.62, "ωB97M-V": 3.62, "Hartree–Fock": 3.71, "MP2": 3.62, "CCSD(T)": 3.64, "ZBL": 3.96, "Kr–C": 3.93, "Molière": 4.5}, "formulas'_errors_in_%_of_r²SCAN's_area": {"ZBL": 9.2, "Kr–C": 8.6, "Molière": 24.3}, "nuclear_stopping": {"P on Ru": {"energy_in_the_laboratory_eV": 131, "eV_Å²": {"r²SCAN": 170.0, "ZBL": 186.0}}, "Ru on P": {"energy_in_the_laboratory_eV": 426, "eV_Å²": {"r²SCAN": 555.0, "ZBL": 606.0}}}}, {"energy_eV": 300, "area_Å²": {"r²SCAN": 2.29, "LDA": 2.27, "PBE0": 2.28, "ωB97M-V": 2.29, "Hartree–Fock": 2.3, "MP2": 2.29, "CCSD(T)": 2.29, "ZBL": 2.29, "Kr–C": 2.29, "Molière": 2.7}, "formulas'_errors_in_%_of_r²SCAN's_area": {"ZBL": 0.0, "Kr–C": 0.2, "Molière": 18.3}, "nuclear_stopping": {"P on Ru": {"energy_in_the_laboratory_eV": 392, "eV_Å²": {"r²SCAN": 322.0, "ZBL": 322.0}}, "Ru on P": {"energy_in_the_laboratory_eV": 1279, "eV_Å²": {"r²SCAN": 1050.0, "ZBL": 1050.0}}}}, {"energy_eV": 1000, "area_Å²": {"r²SCAN": 1.16, "LDA": 1.16, "PBE0": 1.16, "ωB97M-V": 1.16, "Hartree–Fock": 1.16, "MP2": 1.16, "CCSD(T)": 1.16, "ZBL": 1.14, "Kr–C": 1.15, "Molière": 1.35}, "formulas'_errors_in_%_of_r²SCAN's_area": {"ZBL": -1.8, "Kr–C": -1.2, "Molière": 16.4}, "nuclear_stopping": {"P on Ru": {"energy_in_the_laboratory_eV": 1306, "eV_Å²": {"r²SCAN": 545.0, "ZBL": 535.0}}, "Ru on P": {"energy_in_the_laboratory_eV": 4263, "eV_Å²": {"r²SCAN": 1780.0, "ZBL": 1750.0}}}}, {"energy_eV": 3000, "area_Å²": {"r²SCAN": 0.561, "LDA": 0.559, "PBE0": 0.56, "ωB97M-V": 0.561, "Hartree–Fock": 0.561, "MP2": 0.561, "CCSD(T)": 0.561, "ZBL": 0.547, "Kr–C": 0.552, "Molière": 0.615}, "formulas'_errors_in_%_of_r²SCAN's_area": {"ZBL": -2.4, "Kr–C": -1.5, "Molière": 9.6}, "nuclear_stopping": {"P on Ru": {"energy_in_the_laboratory_eV": 3919, "eV_Å²": {"r²SCAN": 789.0, "ZBL": 770.0}}, "Ru on P": {"energy_in_the_laboratory_eV": 12789, "eV_Å²": {"r²SCAN": 2570.0, "ZBL": 2510.0}}}}]}, "electronic_states": {"about": "In r²SCAN. The screening is the energy as a share of the bare nuclei's repulsion. The spin is the excess of electrons with one spin over those with the other, or 2S. Where S² is well over S(S + 1), the determinant mixes several spin states, and its spin needn't be the true ground state's. Other methods' spins are given where their lowest configuration's differs. A dipole is positive if the second atom's end is. The next configuration's energy is over the lowest's, and is given only where one that was run lies within 1 eV. It has to differ in its numbers of σ, π, δ or φ electrons, or of doubly filled orbitals.", "values": [{"distance_Å": 0.2, "screening": 0.248, "electrons": "24 σ, 27 π, 8 δ", "spin": 1, "S²": 0.78, "highest_filled_level_eV": -5.36, "dipole_D": 0.44, "starts_tried": 6}, {"distance_Å": 0.25, "screening": 0.19, "electrons": "24 σ, 27 π, 8 δ", "spin": 1, "S²": 0.79, "highest_filled_level_eV": -5.59, "dipole_D": -0.78, "starts_tried": 8}, {"distance_Å": 0.3, "screening": 0.15, "electrons": "24 σ, 27 π, 8 δ", "spin": 1, "S²": 0.81, "highest_filled_level_eV": -5.67, "dipole_D": -1.76, "starts_tried": 14}, {"distance_Å": 0.35, "screening": 0.122, "electrons": "25 σ, 26 π, 8 δ", "spin": 3, "S²": 3.76, "highest_filled_level_eV": -4.36, "dipole_D": 0.24, "next_configuration_eV": 0.86, "starts_tried": 12}, {"distance_Å": 0.4, "screening": 0.0988, "electrons": "25 σ, 26 π, 8 δ", "spin": 3, "S²": 3.75, "highest_filled_level_eV": -4.9, "dipole_D": -0.49, "spin_in_other_methods": {"LDA": 1}, "next_configuration_eV": 0.5, "starts_tried": 12}, {"distance_Å": 0.45, "screening": 0.0793, "electrons": "25 σ, 26 π, 8 δ", "spin": 3, "S²": 3.75, "highest_filled_level_eV": -4.9, "dipole_D": -0.52, "next_configuration_eV": 0.6, "starts_tried": 12}, {"distance_Å": 0.5, "screening": 0.0644, "electrons": "25 σ, 26 π, 8 δ", "spin": 3, "S²": 3.75, "highest_filled_level_eV": -5.24, "dipole_D": -0.18, "starts_tried": 11}, {"distance_Å": 0.6, "screening": 0.0442, "electrons": "25 σ, 26 π, 8 δ", "spin": 3, "S²": 3.76, "highest_filled_level_eV": -5.03, "dipole_D": 0.35, "spin_in_other_methods": {"LDA": 1, "ωB97M-V": 1}, "next_configuration_eV": 0.24, "starts_tried": 11}, {"distance_Å": 0.7, "screening": 0.0314, "electrons": "25 σ, 26 π, 8 δ", "spin": 3, "S²": 3.76, "highest_filled_level_eV": -4.75, "dipole_D": 0.59, "spin_in_other_methods": {"LDA": 1, "PBE0": 1, "ωB97M-V": 1, "MP2": 1, "CCSD(T)": 1}, "next_configuration_eV": 0.06, "starts_tried": 11}, {"distance_Å": 0.8, "screening": 0.0224, "electrons": "25 σ, 26 π, 8 δ", "spin": 3, "S²": 3.76, "highest_filled_level_eV": -5.18, "dipole_D": 1.82, "starts_tried": 12}, {"distance_Å": 0.9, "screening": 0.0156, "electrons": "25 σ, 26 π, 8 δ", "spin": 3, "S²": 3.76, "highest_filled_level_eV": -4.65, "dipole_D": 3.22, "spin_in_other_methods": {"LDA": 1, "MP2": 1}, "next_configuration_eV": 0.17, "starts_tried": 14}, {"distance_Å": 1.0, "screening": 0.0105, "electrons": "26 σ, 25 π, 8 δ", "spin": 1, "S²": 0.76, "highest_filled_level_eV": -3.5, "dipole_D": 2.55, "next_configuration_eV": 0.79, "starts_tried": 12}, {"distance_Å": 1.1, "screening": 0.00696, "electrons": "26 σ, 25 π, 8 δ", "spin": 1, "S²": 0.76, "highest_filled_level_eV": -3.25, "dipole_D": 1.69, "next_configuration_eV": 0.18, "starts_tried": 19}, {"distance_Å": 1.2, "screening": 0.00453, "electrons": "27 σ, 24 π, 8 δ", "spin": 1, "S²": 0.76, "highest_filled_level_eV": -3.69, "dipole_D": -1.69, "next_configuration_eV": 0.4, "starts_tried": 30}, {"distance_Å": 1.3, "screening": 0.00283, "electrons": "27 σ, 24 π, 8 δ", "spin": 1, "S²": 0.76, "highest_filled_level_eV": -4.02, "dipole_D": -0.79, "next_configuration_eV": 0.88, "starts_tried": 28}, {"distance_Å": 1.4, "screening": 0.00164, "electrons": "27 σ, 24 π, 8 δ", "spin": 1, "S²": 0.76, "highest_filled_level_eV": -4.06, "dipole_D": -0.18, "spin_in_other_methods": {"Hartree–Fock": 3}, "next_configuration_eV": 0.75, "starts_tried": 29}, {"distance_Å": 1.5, "screening": 0.000805, "electrons": "27 σ, 24 π, 8 δ", "spin": 1, "S²": 0.76, "highest_filled_level_eV": -3.91, "dipole_D": 0.26, "spin_in_other_methods": {"Hartree–Fock": 3}, "next_configuration_eV": 0.37, "starts_tried": 33}, {"distance_Å": 1.6, "screening": 0.00022, "electrons": "27 σ, 24 π, 8 δ", "spin": 1, "S²": 0.76, "highest_filled_level_eV": -3.85, "dipole_D": 0.62, "spin_in_other_methods": {"Hartree–Fock": 3}, "next_configuration_eV": 0.14, "starts_tried": 35}, {"distance_Å": 1.8, "screening": -0.000439, "electrons": "28 σ, 24 π, 7 δ", "spin": 1, "S²": 0.79, "highest_filled_level_eV": -4.44, "dipole_D": 0.79, "spin_in_other_methods": {"Hartree–Fock": 5}, "next_configuration_eV": 0.09, "starts_tried": 34}, {"distance_Å": 2.0, "screening": -0.000694, "electrons": "27 σ, 25 π, 7 δ", "spin": 3, "S²": 3.82, "highest_filled_level_eV": -4.44, "dipole_D": 2.26, "spin_in_other_methods": {"LDA": 1, "ωB97M-V": 1, "Hartree–Fock": 5, "MP2": 1, "CCSD(T)": 1}, "next_configuration_eV": 0.15, "starts_tried": 37}]}, "convergence_with_the_basis": [{"distance_Å": 0.35, "r²SCAN_eV": {"double_zeta": 3337.4, "triple_zeta": 3309.7, "quadruple_zeta": 3306.7}, "triple_over_quadruple_in_%": 0.1}, {"distance_Å": 0.8, "r²SCAN_eV": {"double_zeta": 268.5, "triple_zeta": 265.5, "quadruple_zeta": 265.0}, "triple_over_quadruple_in_%": 0.2}, {"distance_Å": 1.2, "r²SCAN_eV": {"double_zeta": 36.68, "triple_zeta": 35.86, "quadruple_zeta": 35.76}, "triple_over_quadruple_in_%": 0.3}, {"distance_Å": 1.5, "r²SCAN_eV": {"double_zeta": 5.512, "triple_zeta": 5.098, "quadruple_zeta": 5.067}, "triple_over_quadruple_in_%": 0.6}], "against_VASP": {"about": "How close VASP's PAW files can come. These are other runs than those above: r²SCAN without spin and with Fermi smearing of 0.3 eV, for the pair and its atoms, so that both codes treat spin and occupations alike. The values are free energies. VASP had its PBE-made files, a cubic box of 11 Å and the stated cutoff. Its error is against PySCF with all electrons, and includes those of its frozen cores, its overlapping spheres, its cutoff and its box, and that of PySCF's basis. The box's reached 3.5% in tests with Cs, at 3 eV. VASP's error is given as a percentage only where the all-electron repulsion is over 3 eV. A null is a run that didn't converge or finish, as VASP's may not where its spheres overlap far.", "values": [{"distance_Å": 0.9, "all_electrons_eV": 161.8, "VASP_eV": {"P and Ru at 400 eV": 73.37, "P and Ru_pv at 400 eV": 103.2, "P_h and Ru_sv_GW at 900 eV": 130.4}, "error_in_%": {"P and Ru at 400 eV": -54.6, "P and Ru_pv at 400 eV": -36.2, "P_h and Ru_sv_GW at 900 eV": -19.4}}, {"distance_Å": 1.0, "all_electrons_eV": 96.79, "VASP_eV": {"P and Ru at 400 eV": 49.41, "P and Ru_pv at 400 eV": 66.44, "P_h and Ru_sv_GW at 900 eV": 83.54}, "error_in_%": {"P and Ru at 400 eV": -49.0, "P and Ru_pv at 400 eV": -31.4, "P_h and Ru_sv_GW at 900 eV": -13.7}}, {"distance_Å": 1.1, "all_electrons_eV": 57.11, "VASP_eV": {"P and Ru at 400 eV": 33.28, "P and Ru_pv at 400 eV": 42.44, "P_h and Ru_sv_GW at 900 eV": 52.25}, "error_in_%": {"P and Ru at 400 eV": -41.7, "P and Ru_pv at 400 eV": -25.7, "P_h and Ru_sv_GW at 900 eV": -8.5}}, {"distance_Å": 1.2, "all_electrons_eV": 33.0, "VASP_eV": {"P and Ru at 400 eV": 22.09, "P and Ru_pv at 400 eV": 26.5, "P_h and Ru_sv_GW at 900 eV": 31.46}, "error_in_%": {"P and Ru at 400 eV": -33.1, "P and Ru_pv at 400 eV": -19.7, "P_h and Ru_sv_GW at 900 eV": -4.7}}, {"distance_Å": 1.3, "all_electrons_eV": 17.94, "VASP_eV": {"P and Ru at 400 eV": 13.83, "P and Ru_pv at 400 eV": 15.52, "P_h and Ru_sv_GW at 900 eV": 17.53}, "error_in_%": {"P and Ru at 400 eV": -22.9, "P and Ru_pv at 400 eV": -13.5, "P_h and Ru_sv_GW at 900 eV": -2.3}}, {"distance_Å": 1.4, "all_electrons_eV": 8.323, "VASP_eV": {"P and Ru at 400 eV": 7.279, "P and Ru_pv at 400 eV": 7.67, "P_h and Ru_sv_GW at 900 eV": 8.227}, "error_in_%": {"P and Ru at 400 eV": -12.5, "P and Ru_pv at 400 eV": -7.8, "P_h and Ru_sv_GW at 900 eV": -1.2}}, {"distance_Å": 1.5, "all_electrons_eV": 2.184, "VASP_eV": {"P and Ru at 400 eV": 2.153, "P and Ru_pv at 400 eV": 2.105, "P_h and Ru_sv_GW at 900 eV": 2.152}}, {"distance_Å": 1.6, "all_electrons_eV": -1.672, "VASP_eV": {"P and Ru at 400 eV": -1.512, "P and Ru_pv at 400 eV": -1.641, "P_h and Ru_sv_GW at 900 eV": -1.689}}, {"distance_Å": 1.8, "all_electrons_eV": -5.292, "VASP_eV": {"P and Ru at 400 eV": -5.222, "P and Ru_pv at 400 eV": -5.298, "P_h and Ru_sv_GW at 900 eV": -5.298}}, {"distance_Å": 2.0, "all_electrons_eV": -6.045, "VASP_eV": {"P and Ru at 400 eV": -6.041, "P and Ru_pv at 400 eV": -6.064, "P_h and Ru_sv_GW at 900 eV": -6.049}}, {"distance_Å": 2.2, "all_electrons_eV": -5.597, "VASP_eV": {"P and Ru at 400 eV": -5.609, "P and Ru_pv at 400 eV": -5.609, "P_h and Ru_sv_GW at 900 eV": -5.598}}]}, "notes_on_the_results": {"doubts": ["At 2 Å MP2 is over 1.5 eV and over 10% from CCSD(T), so its second order isn't enough there."]}, "run_times": ["a free atom's levels in PySCF, in r²SCAN and then Hartree–Fock, to choose its frozen core, 2 runs (1 atoms): 3 to 31 s each on 16 vCPUs (AMD EPYC).", "all-electron runs of a free atom in PySCF: a search of its configurations in r²SCAN, and then LDA, PBE0, ωB97M-V, Hartree–Fock, MP2 and CCSD(T), 2 runs (1 atoms): 6 to 129 s each on 16 vCPUs (AMD EPYC).", "all-electron runs of the pair at each distance in PySCF: a search of its configurations in r²SCAN, and then LDA, PBE0, ωB97M-V, Hartree–Fock, MP2 and CCSD(T) (2 atoms): 2,170 s on 32 vCPUs (Intel Xeon).", "a search of the pair's configurations, in all-electron Hartree–Fock in PySCF (2 atoms): 821 s on 16 vCPUs (AMD EPYC).", "all-electron runs of a free atom in PySCF, from each high-spin filling of its s and d orbitals: r²SCAN, LDA, PBE0, ωB97M-V, Hartree–Fock, MP2 and CCSD(T) (1 atoms): 512 s on 16 vCPUs (AMD EPYC).", "all-electron r²SCAN single points without spin in PySCF, of the pair and its atoms (2 atoms): 137 s on 16 vCPUs (AMD EPYC)."]}